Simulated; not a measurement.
{"formula": "NiP2O6", "space_group": "C2/c", "property": "relaxed structure and formation energy", "method": {"name": "r²SCAN+U (U = 2.4 eV on Ni)", "program": "dft", "known_error": "On oxides and halides with a U in our tests, it missed measured formation enthalpies by 0.03 eV per atom and volumes by 1% on average. Its competing phases and elements may have used any of our builds. Put on one zero, their energies agreed within 0.13 meV per atom in nine of ten, but about one magnetic run in fifty ended in another state."}, "notes": ["A learned potential took the relaxation's first steps, and DFT finished it. No distortion of lower symmetry was looked for, except any that an order of spins or orbitals brings, so the crystal may be unstable against one.", "The hull is built from a list of measured and predicted phases of these elements, in the same method. Most of those were relaxed by a learned potential and then loosely by DFT, which in a few left the potential's cell as it was.", "The energies of the metals with a U, and of O₂, F₂ and Cl₂, each have a shift that is fitted to measured formation enthalpies.", "A label such as Ni1 counts that element's sites, in the structure's order.", "The formation energy is relative to Ni's fitted energy, black P (measured enthalpies usually start from red P or else from white P, which lies higher) and O₂'s fitted energy.", "The relaxed crystal is itself among the listed phases, one from the Materials Project.", "Its gap is called direct or indirect in the zone of the magnetic cell, which is twice as large as the crystal's primitive cell and folds its bands.", "In our tests on oxides of divalent Mn or Ni, the gap in r²SCAN with a U was mostly too narrow, by up to 1.8 eV.", "r²SCAN+U can choose the wrong magnetic order, or give one to a crystal that really has none."], "structure": {"cell": {"a": 11.643, "b": 8.23, "c": 9.891, "beta": 118.56}, "sites": [["Ni", "4c", 0.25, 0.25, 0], ["Ni", "4e", 0, 0.5569, 0.25], ["P", "8f", 0.0104, 0.2392, 0.4773], ["P", "8f", 0.1974, 0.0081, 0.6977], ["O", "8f", 0.0334, 0.3826, 0.4057], ["O", "8f", 0.0485, 0.2576, 0.9164], ["O", "8f", 0.0753, 0.1089, 0.1522], ["O", "8f", 0.146, 0.1451, 0.5674], ["O", "8f", 0.2002, 0.4158, 0.823], ["O", "8f", 0.2346, 0.0755, 0.8505]], "relaxed_in": "r²SCAN+U (U = 2.4 eV on Ni)", "before_relaxation": {"source": "a calculated one from the Materials Project", "space_group": "C2/c", "cell": {"a": 11.606, "b": 8.198, "c": 9.841, "beta": 118.51}, "sites": [["Ni", "4c", 0.25, 0.25, 0], ["Ni", "4e", 0, 0.5576, 0.25], ["P", "8f", 0.0099, 0.2396, 0.4765], ["P", "8f", 0.1979, 0.0082, 0.6977], ["O", "8f", 0.0332, 0.3835, 0.4055], ["O", "8f", 0.0486, 0.2572, 0.9161], ["O", "8f", 0.0769, 0.1103, 0.1537], ["O", "8f", 0.1449, 0.144, 0.5659], ["O", "8f", 0.1994, 0.4159, 0.8229], ["O", "8f", 0.2354, 0.0771, 0.8504]]}}, "values": {"formation_energy_eV_per_atom": -2.216, "energy_above_hull_meV_per_atom": 0, "band_gap_eV": 4.74, "gap_is_direct": true, "least_direct_gap_eV": 4.74, "density_g_per_cm3": 3.46, "volume_Å3_per_atom": 11.56, "magnetic_order": "antiferromagnetic", "kind_of_order_is_decided_in_this_method": true, "net_moment_μB_per_formula_unit": 0.0, "dimensions_of_bonding": 3, "is_polar": false, "nearest_neighbours_Å": {"P–O": 1.46, "Ni–O": 2.0}, "neighbours": {"Ni1 and Ni2": "6 O at 2.00 to 2.11 Å [NiO₆ octahedron, angles 79 to 99°]", "P1 and P2": "4 O at 1.46 to 1.60 Å", "O1 and O6": "1 P at 1.46 to 1.47 Å and 1 Ni at 2.00 to 2.01 Å (P–O–Ni 155 to 159°)", "O2 and O5": "1 P at 1.51 Å and 2 Ni at 2.07 to 2.11 Å", "O3 and O4": "2 P at 1.59 to 1.60 Å (133 to 140° apart)"}, "shortest_distances_of_other_pairs_Å": {"Ni–Ni": 3.2}, "lowest_mixture_of_other_formulas": [{"formula": "NiP4O11", "space_group": "P2_1/c", "share_of_atoms": 0.593, "formation_energy_eV_per_atom": -2.228, "structure_is_from": "the Materials Project"}, {"formula": "Ni2P2O7", "space_group": "P2_1/c", "share_of_atoms": 0.407, "formation_energy_eV_per_atom": -2.1, "structure_is_from": "the Materials Project"}], "energy_above_that_mixture_meV_per_atom": -40}, "notes_on_the_results": {"notes": ["Its formula gives only the ratio of its atoms. Judged by their distances, some form P4O12 groups.", "Through its 6 O, each Ni shares edges with 2 Ni, and corners with 6 P. Through its 4 O, each P shares corners with 3 Ni and 2 P (P–O–P 133 to 140°).", "Another structure of this formula, one from our own calculations in space group C2/c too, lies 2 meV per atom below the crystal, which counts as a tie, and its volume is about 4% smaller.", "Occupations of the d shells' natural orbitals, out of 1 for each spin, with U = 2.4 eV on Ni: Ni1, majority 1.00 × 4, 0.99 and minority 1.00 × 3, 0.12, 0.11; Ni2, majority 1.00 × 4, 0.99 and minority 1.00 × 3, 0.11, 0.10."]}, "run_times": {"relaxation_and_ground_state": ["The learned potential PET-OMat, first guess at the structure, which DFT may not use (36 atoms): 9 s on 4 vCPUs (Intel Xeon).", "r²SCAN+U single point, 4 runs (36 atoms): from 24 s (30 k-points, light settings) to 5.9 min (120 k-points, spin-polarised) on 4 vCPUs, summing to 12 min.", "r²SCAN+U single point, 12 runs (spin-polarised): from 8 s (36 atoms, 30 k-points, light settings) to 41 s (72 atoms, 60 k-points) on 16 vCPUs, summing to 4.0 min.", "r²SCAN+U relaxation (36 atoms, 30 k-points, spin-polarised, 7 steps): 55 s on 4 vCPUs (AMD EPYC 9R45).", "r²SCAN+U single point with band energies, 2 runs (72 atoms, 60 k-points, spin-polarised): 48 s (bands at 5 k-points) and 2.4 min (bands at 59 k-points) on 16 vCPUs.", "Together these used 2.8 vCPU-hours."]}}